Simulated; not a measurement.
{"formula": "C20H30N8O8", "space_group": "P-1", "property": "spin–orbit splittings at the band edges", "method": {"name": "r²SCAN with spin–orbit coupling", "program": "dft", "known_error": "In our tests on 11 semiconductors with no atom heavier than tellurium, r²SCAN's split-off energies were typically 5% under the measured ones (in Carrier and Wei, arXiv:cond-mat/0403409), while its gaps are usually too narrow, and its spin splittings have had only one test against measurement (Sakano et al., arXiv:1205.3005)."}, "notes": ["The bands, and so the gap, were made self-consistent with spin–orbit coupling, with no atom moved.", "The crystal has an inversion, which with time reversal keeps every level twofold, so no band's spins are split.", "Coordinates of k are in the reciprocal axes of the conventional cell.", "The remaining notes are on the crystal's structure and ground state.", "In a crystal of molecules, the gap in r²SCAN+rVV10 was typically 35 to 45% narrower than by G₀W₀ in our tests."], "values": {"r²SCAN_gap_without_the_coupling_eV": 2.24, "r²SCAN_gap_with_the_coupling_eV": 2.24, "valence_top_at": "zone-boundary point k = (0, 0.5, 0.5)", "conduction_bottom_at": "Γ", "valence_spin_splitting_meV": 0, "valence_spin_splitting_coefficient_α_eV_Å": 0, "conduction_spin_splitting_meV": 0, "conduction_spin_splitting_coefficient_α_eV_Å": 0}, "structure": {"cell": {"a": 6.671, "b": 8.756, "c": 10.838, "alpha": 78.56, "beta": 91.17, "gamma": 72.53}, "sites": [["C", "2i", 0.0077, 0.4731, 0.3277], ["C", "2i", 0.0717, 0.5539, 0.9978], ["C", "2i", 0.0692, 0.1983, 0.4534], ["C", "2i", 0.1379, 0.1577, 0.059], ["C", "2i", 0.2437, 0.013, 0.0076], ["C", "2i", 0.2578, 0.5784, 0.5354], ["C", "2i", 0.2663, 0.0006, 0.8836], ["C", "2i", 0.3466, 0.8133, 0.2215], ["C", "2i", 0.3743, 0.8349, 0.887], ["C", "2i", 0.4166, 0.7499, 0.0123], ["H", "2i", -0.0166, 0.1207, 0.4249], ["H", "2i", 0.0563, 0.2963, 0.8762], ["H", "2i", 0.1016, 0.1677, 0.5561], ["H", "2i", 0.1241, 0.5783, 0.9032], ["H", "2i", 0.1624, 0.4162, 0.2955], ["H", "2i", 0.2098, 0.4903, 0.0649], ["H", "2i", 0.1869, 0.8396, 0.2511], ["H", "2i", 0.2172, 0.1764, 0.4092], ["H", "2i", 0.2131, 0.0974, 0.8002], ["H", "2i", 0.2357, 0.6191, 0.4328], ["H", "2i", 0.3192, 0.4452, 0.5608], ["H", "2i", 0.368, 0.6316, 0.573], ["H", "2i", 0.4277, 0.8831, 0.2645], ["H", "2i", 0.4308, 0.6827, 0.2493], ["H", "2i", 0.4934, 0.6221, 0.0535], ["O", "2i", 0.0929, 0.3799, 0.7124], ["O", "2i", 0.1397, 0.1544, 0.1734], ["O", "2i", 0.3992, 0.8568, 0.676], ["O", "2i", 0.5027, 0.6136, 0.7985], ["N", "2i", 0.0559, 0.6307, 0.5871], ["N", "2i", 0.0356, 0.2919, 0.9699], ["N", "2i", 0.3383, 0.8587, 0.0843], ["N", "2i", 0.4282, 0.7653, 0.7813]], "relaxed_in": "r²SCAN+rVV10", "starting_structure": "a measured one from the Crystallography Open Database"}, "ground_state": {"method": "r²SCAN+rVV10", "program": "dft", "energy_above_hull_meV_per_atom": 277, "magnetic_order": "none"}, "notes_on_the_results": {"notes": ["Without the coupling, neither edge is a threefold level that lies clear of the other bands, so no split-off energy is given.", "The remaining notes are on the crystal's structure and ground state.", "Its volume ends 7% smaller than in the measured structure from which it began. The calculation leaves out thermal and zero-point expansion."]}, "run_times": {"this_property": ["r²SCAN single point, 2 runs (66 atoms): 14 s (24 k-points) and 20 s (72 k-points) on 16 vCPUs (Intel Xeon).", "r²SCAN single point with band energies, 2 runs (66 atoms, 24 k-points): 47 s (bands at 86 k-points) and 49 s (bands at 44 k-points) on 16 vCPUs (Intel Xeon).", "r²SCAN+SOC single point with band energies (66 atoms, 24 k-points, with a search for the band edges over many further k-points): 48 s on 16 vCPUs (Intel Xeon).", "Together these used 47 vCPU-minutes."]}}